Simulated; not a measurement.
{"formula": "Cs4PbSn3Cl12", "space_group": "Im-3m", "property": "effective masses", "method": {"name": "r²SCAN+rVV10 without spin–orbit coupling or phonons, as the bare bands' conductivity masses, averaged over each edge's carriers at 300 K", "program": "The DFT code and BoltzTraP2 26.3.1"}, "notes": ["The distance to the next band is the least at one k-point, among the states within 0.1 eV of the edge.", "Spin–orbit coupling on its heavy atoms can change the masses markedly.", "The calculated cell is nearly 4 copies of a smaller one. That folds the bands, so the next band can be the same one, brought from another wavevector.", "The remaining notes are on the crystal's structure and ground state.", "Without spin–orbit coupling, the gap in r²SCAN+rVV10 of a compound of Pb, Bi or Po can be far wider than the real one, as it is in PbTe and Bi₂Te₃.", "With spin–orbit coupling a gap in r²SCAN+rVV10 is usually too narrow, so it needn't be nearer the real one than the gap without."], "caution": "Some of these results are doubtful; see the notes after them.", "structure": {"cell": {"a": 11.097}, "sites": [["Cs", "8c", 0.25, 0.25, 0.25], ["Pb", "2a", 0, 0, 0], ["Sn", "6b", 0, 0.5, 0.5], ["Cl", "12d", 0.25, 0, 0.5], ["Cl", "12e", 0.2529, 0, 0]], "relaxed_in": "r²SCAN+rVV10", "starting_structure": "a calculated one from the Alexandria database"}, "values": {"electron_mass_mₑ": 0.33, "electron_density_of_states_mass_mₑ": 0.9, "effective_density_of_conduction_states_at_300_K_per_cm3": 2.2e+19, "distance_to_the_next_conduction_band_eV": 0.0, "hole_mass_mₑ": 0.12, "hole_density_of_states_mass_mₑ": 0.12, "effective_density_of_valence_states_at_300_K_per_cm3": 9.8e+17, "distance_to_the_next_valence_band_eV": 2.0}, "ground_state": {"method": "r²SCAN+rVV10", "program": "dft", "energy_above_hull_meV_per_atom": 28, "magnetic_order": "none"}, "notes_on_the_results": {"notes": ["Three bands meet at the conduction bottom, to within 5 meV."], "on_the_method": {"known_error": "Spin–orbit coupling takes much of this crystal's gap, so these masses can be far off, which our tests don't cover."}}, "run_times": {"this_property": ["r²SCAN+rVV10 single point with band energies, 6 runs (20 atoms, 3×3×3 k-mesh): from 4 s (bands at 10 k-points) to 92 s (bands at 320 k-points) on 16 vCPUs, summing to 4.6 min.", "r²SCAN+rVV10 single point with band energies (20 atoms, 3×3×3 k-mesh, bands at 1 k-point): 13 s on 4 vCPUs (Intel Xeon).", "BoltzTraP2, band interpolation and Boltzmann transport (20 atoms, 4 bands, 342 irreducible k-points): 4 s on 4 vCPUs (AMD EPYC).", "Together these used 74 vCPU-minutes."]}}